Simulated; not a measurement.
{"property": "formation energy and charge levels of a defect in a 2D semiconductor or insulator", "host": "monolayer MoS₂ (2H)", "formula": "MoS2", "defect": "Sn on a site of S", "symbol": "Sn_S", "series": ["Atoms on a site of S, in monolayer MoS₂, with what is put in changing", "Monolayers with Sn on the site of an anion, with the host changing"], "method": "Plane-wave PAW DFT in our DFT code, on a free-standing monolayer that repeats only in its plane, with no symmetry and no vibrations. r²SCAN+rVV10 made 68 rough relaxations in a cell of 48 sites at one k-point, from different sites, remade bonds, random moves and net spins, and from the lowest neutral shapes among 120 relaxations in the learned potential PET-MAD and in another. r²SCAN+rVV10 relaxed the lowest few at each charge in the main cell of 108 sites at Γ, and HSE06, which has no dispersion here, relaxed the lowest few of those, and each charge's shape at the next. r²SCAN+rVV10 also tried HSE06's lowest. rev-vdW-DF2 relaxed only r²SCAN+rVV10's lowest, or failing that HSE06's. Each of these three functionals has its own lattice, which is held. Forces were brought under 0.025 eV/Å. The charges from −2 to +2 were tried. The screened hybrid is a single point on HSE06's structure. It is r²SCAN with a share of exact exchange that follows the sheet's calculated screening, from 6% at short range to 100% at long range. Spin–orbit coupling is only in the values that name it, which are single points with any moment along the normal. Each listed charge's lowest state in the main cell was tested by our DFT code's search for lower electronic states. A charged cell is corrected to a lone defect by our own form of the dielectric-slab correction (after Komsa and others, Phys. Rev. X 4, 031044), with r²SCAN+rVV10's static polarisabilities and the far atoms' potentials.", "lab_check_and_known_error": "This kind missed its lab check for levels, sites and ionisation energies, and passed it for the type of doping. The levels were measured by tunnelling in Mo and W dichalcogenides on substrates, while these sheets are free, and are themselves uncertain by 0.1 to 0.35 eV. With spin–orbit shifts added, HSE06's one-electron levels missed 21 measured depths by 0.30 eV on average (14% of the gap, against a mark of 10%), mostly by being shallower, and ordered 87% of clearly different pairs rightly. Its charge transition levels missed 12 by 0.29 eV (15%), the screened hybrid's by 0.27 (14%), and both ordered only 55% rightly. HSE06 had the measured type of doping in 24 of 26 cases, and the site, shape or spin in 10 of 14, some of them measured on thicker crystals, and two hosts' ionisation energies missed by 3% on average. Before doubtful measurements were set aside those were 25 of 29, 10 of 15 and, for three hosts, 6%. No formation energy was checked against a measurement. In r²SCAN+rVV10, and mostly in Mo and W dichalcogenides, a cell about twice as large moved formation energies and levels by 0.02 eV on average (under 1% of the mean energy or gap), though a shallow carrier's can move by 0.2. In that functional VASP repeated 49 formation energies to 0.02 eV on average (0.7% of their mean size), and 99 levels to under 0.01 eV (0.3% of the gap). In 59 cases from across this kind, a search with three times the starts found an HSE06 state that was over 0.1 eV lower (4% of a typical gap) at 10 of 195 charges, by up to 0.85 eV, though at none in a Mo or W dichalcogenide.", "definitions": "A defect counts as named while its guests stay near their sites and no other atom leaves its own by most of a bond. Other defects of the same atoms, such as swaps, weren't searched in full. Charge transition levels are thermodynamic, between the lowest shapes and spins found at each charge, and include the weakly screened energy of charging a sheet in vacuum. Of the band gaps, only the screened hybrid's and G₀W₀'s have that energy too, so a level just beyond another method's edge (a negative depth) can be inside a free sheet's gap. The screened hybrid's depths can be a few tenths of an eV too large, as its gap is mostly wider than G₀W₀'s and lacks spin–orbit coupling. A substrate or a dielectric would narrow the gap, and make donors and acceptors shallower. A carrier spreads over the cell if its mean weight on the outer half of the atoms is over 60% of that on all. A charge that is only such a carrier isn't counted, and a method that doesn't hold a charge has no value for its levels. A defect that is positive at mid-gap acts as a donor, and one that is negative as an acceptor, while a neutral one may still be a deep trap. There two charges are given where a level lies within 0.1 eV, and a neutral defect's spread carrier counts as given up. The screening length is 2π times the in-plane polarisability. One-electron levels are Kohn–Sham eigenvalues above that method's valence band, aligned by the far atoms with no charge correction. They're among the ten bands on either side of the last filled one, less those that spread over the cell. Without spin or spin–orbit coupling each holds two electrons. HSE06's solid reservoirs have r²SCAN+rVV10's cells, which are scaled to its own minimum unless they hold layers, chains or molecules. In a limit that is rich in one of the host's elements, the monolayer sets the other's, and no further compound is considered. A method in which the monolayer is unstable against its elements has no such limits. Heights count from the bent sheet, and nearest atoms are in Å from the defect's middle, with z along the normal. Moments are Hirshfeld's. A small v is a vacancy.", "notes": [], "host_values": {"lattice_constants_Å": {"HSE06": [3.15], "r²SCAN+rVV10": [3.172], "rev-vdW-DF2": [3.17]}, "bonds_in_HSE06_Å": {"Mo–S": [2.39]}, "band_gap_eV": {"HSE06": 2.22, "screened hybrid": 2.75, "r²SCAN+rVV10": 1.77, "rev-vdW-DF2": 1.73, "r²SCAN+rVV10 with spin–orbit coupling": 1.73, "G₀W₀ from r²SCAN, on HSE06's structure": 2.49}, "valence_band_from_the_vacuum_eV": {"HSE06": -6.38, "screened hybrid": -6.66, "r²SCAN+rVV10": -6.16, "rev-vdW-DF2": -6.16, "r²SCAN+rVV10 with spin–orbit coupling": -6.12}, "static_screening_length_in_r²SCAN+rVV10_Å": 42.2, "formation_energy_eV_per_formula_unit": {"HSE06": -2.92, "r²SCAN+rVV10": -2.78, "rev-vdW-DF2": -2.68}}, "formation_energy_when_neutral_eV": {"from α-Sn and α-S": {"HSE06": 2.93, "r²SCAN+rVV10": 2.99, "rev-vdW-DF2": 2.8}, "on the two limits": "They are lower bounds, since a guest's own compounds with the host's elements may form first, which can raise them by several eV.", "Mo-rich, with Sn from α-Sn": {"HSE06": 1.47, "r²SCAN+rVV10": 1.6, "rev-vdW-DF2": 1.46}, "S-rich, with Sn from α-Sn": {"HSE06": 2.93, "r²SCAN+rVV10": 2.99, "rev-vdW-DF2": 2.8}}, "charge_with_the_Fermi_level_at_mid_gap": {"HSE06": "0", "screened hybrid": "0", "r²SCAN+rVV10": "0", "rev-vdW-DF2": "0"}, "charges_stable_within_the_gap": {"HSE06": [1, 0, -1], "screened hybrid": [1, 0, -1]}, "charge_transition_levels": [{"transition": "(+2/+1)", "from_the_vacuum_eV": {"HSE06": -6.85, "screened hybrid": -6.85, "r²SCAN+rVV10": -6.86, "rev-vdW-DF2": -6.84, "r²SCAN+rVV10 with spin–orbit coupling": -6.86}, "above_the_valence_band_eV": {"HSE06": -0.47, "screened hybrid": -0.19, "r²SCAN+rVV10": -0.7, "rev-vdW-DF2": -0.68, "r²SCAN+rVV10 with spin–orbit coupling": -0.74}, "below_the_conduction_band_eV": {"HSE06": 2.7, "screened hybrid": 2.95, "r²SCAN+rVV10": 2.46, "rev-vdW-DF2": 2.41, "r²SCAN+rVV10 with spin–orbit coupling": 2.46}}, {"transition": "(+1/0)", "from_the_vacuum_eV": {"HSE06": -5.99, "screened hybrid": -5.98, "r²SCAN+rVV10": -5.99, "rev-vdW-DF2": -5.94, "r²SCAN+rVV10 with spin–orbit coupling": -5.99}, "above_the_valence_band_eV": {"HSE06": 0.38, "screened hybrid": 0.68, "r²SCAN+rVV10": 0.17, "rev-vdW-DF2": 0.22, "r²SCAN+rVV10 with spin–orbit coupling": 0.13}, "below_the_conduction_band_eV": {"HSE06": 1.84, "screened hybrid": 2.07, "r²SCAN+rVV10": 1.6, "rev-vdW-DF2": 1.5, "r²SCAN+rVV10 with spin–orbit coupling": 1.6}}, {"transition": "(0/-1)", "from_the_vacuum_eV": {"HSE06": -4.76, "screened hybrid": -4.76, "r²SCAN+rVV10": -4.82, "rev-vdW-DF2": -4.9, "r²SCAN+rVV10 with spin–orbit coupling": -4.82}, "above_the_valence_band_eV": {"HSE06": 1.62, "screened hybrid": 1.9, "r²SCAN+rVV10": 1.34, "rev-vdW-DF2": 1.26, "r²SCAN+rVV10 with spin–orbit coupling": 1.3}, "below_the_conduction_band_eV": {"HSE06": 0.6, "screened hybrid": 0.85, "r²SCAN+rVV10": 0.43, "rev-vdW-DF2": 0.46, "r²SCAN+rVV10 with spin–orbit coupling": 0.43}}, {"transition": "(-1/-2)", "from_the_vacuum_eV": {"HSE06": -3.83, "screened hybrid": -3.82, "r²SCAN+rVV10": -3.88, "rev-vdW-DF2": -3.94, "r²SCAN+rVV10 with spin–orbit coupling": -3.88}, "above_the_valence_band_eV": {"HSE06": 2.55, "screened hybrid": 2.84, "r²SCAN+rVV10": 2.28, "rev-vdW-DF2": 2.22, "r²SCAN+rVV10 with spin–orbit coupling": 2.24}, "below_the_conduction_band_eV": {"HSE06": -0.32, "screened hybrid": -0.09, "r²SCAN+rVV10": -0.51, "rev-vdW-DF2": -0.49, "r²SCAN+rVV10 with spin–orbit coupling": -0.51}}], "agreement_of_the_methods": "HSE06, r²SCAN+rVV10 and rev-vdW-DF2 agree on the sign of the formation energy from the elements, and span 0.19 eV, or 6% of the largest. HSE06, screened hybrid, r²SCAN+rVV10 and rev-vdW-DF2 agree on its charge at mid-gap. From the vacuum, the 4 functionals' (+2/+1) levels span 0.02 eV, or 1% of HSE06's gap. From the vacuum, the 4 functionals' (+1/0) levels span 0.05 eV, or 2% of HSE06's gap. From the vacuum, the 4 functionals' (0/-1) levels span 0.14 eV, or 6% of HSE06's gap. From the vacuum, the 4 functionals' (-1/-2) levels span 0.12 eV, or 5% of HSE06's gap.", "states": [{"charge": 2, "method": "HSE06", "net_spin_μB": 0, "structure": "One Sn lies 1.11 Å outwards and 0.59 Å sideways from a site of S, with 2 S at 2.80 Å and 2 Mo at 3.13 Å. From it, that site's other neighbours are 1 Mo at 3.59 Å.", "Bader_charges_e": ["Sn +0.88"], "one_electron_levels_in_the_gap_eV": {"HSE06": ["1.04: empty, 60% on Mo, 29% on S, 10% on Sn", "1.11: empty, 61% on Mo, 30% on S, 9% on Sn", "1.98: empty, 45% on Mo, 34% on S, 21% on Sn"], "r²SCAN+rVV10 with spin–orbit coupling": ["0.55 (×2): empty", "0.62 (×2): empty", "1.47 (×2): empty"]}, "charge_correction_eV": 3.22, "nearest_atoms": ["Sn -0.25 -0.15 2.61", "Mo 1.80 1.04 -0.09", "Mo -1.28 1.03 -0.11", "Mo 0.24 -1.62 -0.12", "S -1.30 -2.50 1.51", "S -2.82 0.13 1.51", "S -1.27 2.80 1.49", "S 1.79 -2.50 1.49", "S 1.79 2.81 1.49", "S 3.33 0.15 1.49", "S 0.26 0.15 -1.67"], "next_states_found": [{"higher_by_eV": {"HSE06": 0.0}, "net_spin_μB": 0, "structure": "One Sn lies 1.12 Å outwards and 0.59 Å sideways from a site of S, with 2 S at 2.80 Å and 3 Mo at 3.00 and 3.44 (×2) Å."}]}, {"charge": 1, "method": "HSE06", "net_spin_μB": 1, "structure": "One Sn lies 0.91 Å outwards and 0.21 Å sideways from a site of S, with 3 Mo at 3.05 (×2) and 3.17 Å.", "largest_moments_μB": ["Mo 0.39", "Mo 0.39", "Sn 0.09", "Mo -0.08"], "Bader_charges_e": ["Sn +0.72"], "one_electron_levels_in_the_gap_eV": {"HSE06": ["0.26: up, filled, 60% on Mo, 31% on S, 9% on Sn", "1.13: up, empty, 58% on Mo, 28% on S, 14% on Sn", "1.21: down, empty, 57% on Mo, 28% on S, 15% on Sn", "1.28: down, empty, 56% on Mo, 29% on S, 16% on Sn"], "r²SCAN+rVV10 with spin–orbit coupling": ["0.22: filled", "0.65: empty", "0.71: empty", "0.78: empty"]}, "charge_correction_eV": 0.82, "nearest_atoms": ["Sn 0.00 0.00 2.39", "Mo 1.70 0.98 -0.09", "Mo 0.23 -1.70 -0.12", "Mo -1.36 1.05 -0.12", "S -1.34 -2.55 1.50", "S -2.88 0.12 1.50", "S 1.69 2.77 1.50", "S 3.24 0.08 1.50", "S -1.36 2.81 1.49", "S 1.75 -2.58 1.49", "S 0.18 0.10 -1.66"]}, {"charge": 0, "method": "HSE06", "net_spin_μB": 2, "structure": "One Sn lies 0.78 Å outwards from a site of S, with 3 Mo at 2.99 Å.", "largest_moments_μB": ["Mo 0.48", "Mo 0.48", "Mo 0.48", "Sn 0.21"], "Bader_charges_e": ["Sn +0.58"], "one_electron_levels_in_the_gap_eV": {"HSE06": ["0.38 (×2): up, filled, 59% on Mo, 30% on S, 10% on Sn", "1.53 (×2): down, empty, 55% on Mo, 28% on S, 17% on Sn"], "r²SCAN+rVV10 with spin–orbit coupling": ["0.37 (×2): filled", "0.99: empty", "1.04: empty"]}, "nearest_atoms": ["Sn 0.00 0.00 2.28", "Mo 0.00 -1.81 -0.09", "Mo 1.57 0.91 -0.09", "Mo -1.57 0.91 -0.09", "S 1.55 -2.68 1.51", "S 3.10 0.00 1.51", "S 1.55 2.69 1.51", "S -3.10 0.00 1.51", "S -1.55 -2.68 1.51", "S -1.55 2.69 1.51", "S 0.00 0.00 -1.62"], "next_states_found": [{"higher_by_eV": {"HSE06": 0.13}, "net_spin_μB": 0, "structure": "One Sn lies 0.78 Å outwards and 0.05 Å sideways from a site of S, with 3 Mo at 2.97 (×2) and 3.03 Å. Its moments are opposed (a broken-symmetry state), so this isn't a true gap between multiplets."}, {"higher_by_eV": {"HSE06": 0.2}, "net_spin_μB": 0, "structure": "One Sn lies 0.79 Å outwards and 0.16 Å sideways from a site of S, with 3 Mo at 2.93 and 3.02 (×2) Å."}]}, {"charge": -1, "method": "HSE06", "net_spin_μB": 1, "structure": "One Sn lies 0.68 Å outwards and 0.06 Å sideways from a site of S, with 3 Mo at 2.89, 2.91 and 2.93 Å.", "largest_moments_μB": ["Mo 0.47", "Mo 0.28", "Sn 0.10", "Mo -0.07"], "Bader_charges_e": ["Sn +0.45"], "one_electron_levels_in_the_gap_eV": {"HSE06": ["0.02: up, filled, 52% on Mo, 38% on S, 10% on Sn", "0.67: up, filled, 59% on Mo, 29% on S, 12% on Sn", "0.78: up, filled, 59% on Mo, 28% on S, 13% on Sn", "0.01: down, filled, 60% on Mo, 38% on S", "0.09: down, filled, 47% on Mo, 30% on Sn, 23% on S", "0.94: down, filled, 58% on Mo, 28% on S, 15% on Sn", "1.74: down, empty, 57% on Mo, 27% on S, 16% on Sn"], "r²SCAN+rVV10 with spin–orbit coupling": ["0.03 (×2): filled", "0.06: filled", "0.65: filled", "0.75: filled", "0.85: filled", "1.22: empty"]}, "charge_correction_eV": 0.76, "nearest_atoms": ["Sn 0.00 0.00 2.21", "Mo -0.07 -1.85 -0.06", "Mo -1.64 0.82 -0.06", "Mo 1.58 0.87 -0.06", "S 1.51 -2.71 1.52", "S -1.59 2.62 1.53", "S -0.03 -0.04 -1.56", "S -1.62 -2.73 1.52", "S 1.54 2.65 1.53", "S -3.18 -0.07 1.53", "S 3.11 -0.04 1.53"]}, {"charge": -2, "method": "HSE06", "net_spin_μB": 0, "structure": "One Sn lies 0.60 Å outwards from a site of S, with 3 Mo at 2.85 Å.", "Bader_charges_e": ["Sn +0.33"], "one_electron_levels_in_the_gap_eV": {"HSE06": ["0.14: filled, 59% on Mo, 41% on S", "0.49: filled, 50% on Sn, 32% on Mo, 18% on S", "1.10 (×2): filled, 59% on Mo, 27% on S, 14% on Sn"], "r²SCAN+rVV10 with spin–orbit coupling": ["0.04 (×2): filled", "0.16 (×2): filled", "0.43 (×2): filled", "1.02 (×2): filled", "1.06 (×2): filled"]}, "charge_correction_eV": 3.1, "nearest_atoms": ["Sn 0.00 0.00 2.14", "Mo 0.00 -1.85 -0.03", "Mo -1.60 0.93 -0.03", "Mo 1.60 0.93 -0.03", "S 0.00 0.00 -1.51", "S 1.57 -2.71 1.54", "S -1.57 2.72 1.54", "S 3.14 0.00 1.54", "S 1.57 2.72 1.54", "S -3.14 0.00 1.54", "S -1.57 -2.72 1.54"]}], "run_times": ["r²SCAN+rVV10 single point in our DFT code (48 atoms): 16 s on 4 vCPUs (AMD EPYC).", "r²SCAN+rVV10 rough relaxations of the search, up to eight in turn, in our DFT code, 17 runs (48 atoms): 42 to 858 s each on 4 vCPUs (AMD EPYC, Intel Xeon).", "relaxations with a learned potential, and not DFT (48 atoms): 10 s on one shared H100.", "relaxations with the learned potential PET-MAD, and not DFT (48 atoms): 103 s on 16 vCPUs (AMD EPYC).", "r²SCAN+rVV10 single point in our DFT code, 7 runs (108 atoms): 25 to 100 s each on 16 vCPUs (AMD EPYC, Intel Xeon).", "r²SCAN+rVV10 relaxation in our DFT code, 9 runs (108 atoms): 35 to 143 s each on 16 vCPUs (AMD EPYC).", "HSE06 single point in our DFT code (108 atoms): 13 s on one H200.", "HSE06 relaxation in our DFT code, 13 runs (108 atoms): 10 to 27 s each on one H200.", "HSE06 search for a lower electronic state in our DFT code, 5 runs (108 atoms): 26 to 44 s each on one H200.", "HSE06 search for a lower electronic state in our DFT code (108 atoms): 442 s on 32 vCPUs (AMD EPYC).", "r²SCAN+rVV10 search for a lower electronic state in our DFT code, 7 runs (108 atoms): 190 to 409 s each on 16 vCPUs (AMD EPYC).", "screened hybrid single point in our DFT code (108 atoms): 22 s on one H200.", "screened hybrid single point with a search for a lower electronic state in our DFT code, 5 runs (108 atoms): 35 to 82 s each on one H200.", "rev-vdW-DF2 single point in our DFT code (108 atoms): 21 s on 16 vCPUs (AMD EPYC).", "rev-vdW-DF2 relaxation with a search for a lower electronic state in our DFT code, 5 runs (108 atoms): 55 to 209 s each on 16 vCPUs (AMD EPYC).", "r²SCAN+rVV10 spin–orbit single point in our DFT code (108 atoms): 10 s on one H200.", "r²SCAN+rVV10 spin–orbit single point with a search for a lower electronic state in our DFT code (108 atoms): 15 s on one H100.", "r²SCAN+rVV10 spin–orbit single point with a search for a lower electronic state in our DFT code, 4 runs (108 atoms): 20 to 31 s each on one H200."]}